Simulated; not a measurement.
{"formula": "BaCuTaSe4", "space_group": "P2_1/m", "property": "surface energy and band edges", "of": {"face": "(1 0 -3)", "termination": "half a plane of Se, with 2 Se at 0.09 Å, Ta at 0.83 Å, Cu at 2.39 Å, Ba at 2.71 Å, Se at 2.84 Å, half a plane of Se at 3.08 Å and 2 Se at 3.17 Å beneath it as cut"}, "method": {"name": "r²SCAN+rVV10 on a slab", "program": "dft"}, "notes": ["The cut isn't flat, but goes round some atoms.", "The cut breaks 8.0 Ba–Se (3.31 to 3.52 Å) and 3.2 Cu–Se (2.43 Å) bonds per nm², besides 1.6 Cu–Ta (2.80 Å) contacts, for the two new faces together.", "The slab is bare and stoichiometric. A learned potential (PET-OMat) chose its cut and starting positions, from which r²SCAN+rVV10 relaxed it, with its middle held.", "The values leave out spin–orbit coupling.", "The remaining notes are on the crystal's structure and ground state.", "r²SCAN+rVV10 puts Cu's and Ag's filled d levels too high, so such a compound's gap is typically 0.6 to 1.1 eV too narrow, and can close."], "caution": "Some of these results are doubtful; see the notes after them.", "structure": {"cell": {"a": 5.617, "b": 7.402, "c": 9.653, "beta": 106.68}, "sites": [["Ba", "2e", 0.1692, 0.25, 0.3516], ["Cu", "2e", 0.1388, 0.25, 0.7855], ["Ta", "2e", 0.6388, 0.25, 0.7871], ["Se", "2e", 0.7805, 0.25, 0.5696], ["Se", "2e", 0.9886, 0.25, 0.9936], ["Se", "4f", 0.3945, 0.5147, 0.7861]], "relaxed_in": "r²SCAN+rVV10", "starting_structure": "a calculated one from the Alexandria database", "slab": {"atoms": 84, "thickness_A": 18.5, "surface_cell": {"a": 7.4, "b": 16.84, "gamma": 90.0}}}, "values": {"surface_energy_J_per_m2": null, "ionisation_energy_eV": null, "electron_affinity_eV": null}, "ground_state": {"method": "r²SCAN+rVV10", "program": "dft", "energy_above_hull_meV_per_atom": 77, "magnetic_order": "none"}, "notes_on_the_results": {"notes": ["More than 3.5 Å below the face, neighbouring atoms move 0.7 Å against each other as the slab relaxes, so it may no longer be a piece of this crystal. So its figures are unreliable, and none is given as a value."], "on_the_method": {"known_error": "None applies, since it gives no value."}}, "run_times": {"this_property": ["The learned potential PET-OMat, first guess at the structure, which DFT may not use (14 atoms): 9 s on 4 vCPUs (Intel Xeon).", "The learned potential PET-OMat, screening and relaxations of candidate slabs, 4 runs (at most 128 atoms): from 2.5 min (1 face) to 8.0 min (15 faces) on 16 vCPUs (AMD EPYC), summing to 17 min.", "r²SCAN+rVV10 relaxation in a fixed cell, 6 runs (cell with vacuum): from 48 s (56 atoms, 3 k-points, 8 steps) to 7.6 min (84 atoms, 6 k-points, 9 steps) on 16 vCPUs, summing to 19 min.", "r²SCAN+rVV10 single point, 8 runs: from 14 s (14 atoms, 88 k-points) to 3.7 min (84 atoms, 8 k-points, cell with vacuum) on 16 vCPUs, summing to 10 min.", "r²SCAN+rVV10 single point, 2 runs (14 atoms): 10 s (36 k-points) and 12 s (48 k-points) on 4 vCPUs (AMD EPYC).", "r²SCAN+rVV10 single point with band energies, 3 runs (bands at 14 k-points, cell with vacuum): from 2.7 min (70 atoms, 6 k-points) to 3.7 min (84 atoms, 6 k-points) on 16 vCPUs, summing to 10 min.", "r²SCAN+rVV10 single point with band energies, 2 runs (14 atoms, bands at 1 k-point): 11 s (40 k-points) and 16 s (24 k-points) on 4 vCPUs.", "HSE06 single point with band energies (14 atoms, 40 k-points, bands at 3 k-points): 47 s on 32 vCPUs (Intel Xeon).", "HSE06 single point (56 atoms, 3 k-points, cell with vacuum): 2.9 min on 16 vCPUs (AMD EPYC).", "Together these used 16 vCPU-hours.", "These runs were for 3 cuts of its faces together."]}}